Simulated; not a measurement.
{"formula": "Ra2NCl", "space_group": "R-3m", "property": "electric field gradients and quadrupole couplings", "method": {"name": "r²SCAN+rVV10", "program": "dft", "known_error": "In our tests on 74 crystals, 83 quadrupole couplings of various elements lay typically 10% from the measured ones, and within 25% four times in five, though small ones can be far off."}, "notes": ["The gradients are for atoms at rest. Vzz is the tensor's principal value of largest size. A coupling is the size of eQVzz/h, for the isotope's tabulated quadrupole moment Q (Stone, IAEA, INDC(NDS)-0833, 2021).", "We haven't compared a gradient at Ra with measurement, so the known error doesn't cover it.", "The values leave out spin–orbit coupling.", "The remaining notes are on the crystal's structure and ground state.", "Nearly all the compounds of Ra from which the hull is built are copies of like elements' compounds, so a missing competing phase is likelier than usual.", "The gap in r²SCAN+rVV10 is typically 20 to 30% too narrow, by our tests."], "values": {"sites": {"Ra": {"Vzz_1e21_V_per_m2": -2.76, "asymmetry": 0.0}, "N": {"Vzz_1e21_V_per_m2": 0.58, "asymmetry": 0.0, "isotope": "14N", "quadrupole_coupling_size_MHz": 0.286, "highest_NQR_line_MHz": 0.214}, "Cl": {"Vzz_1e21_V_per_m2": 1.26, "asymmetry": 0.0, "Vzz_axis": "along c", "isotope": "35Cl", "quadrupole_coupling_size_MHz": 2.49, "highest_NQR_line_MHz": 1.24}}}, "structure": {"cell": {"a": 4.188, "c": 23.66}, "sites": [["Ra", "6c", 0, 0, 0.2685], ["N", "3a", 0, 0, 0], ["Cl", "3b", 0, 0, 0.5]], "relaxed_in": "r²SCAN+rVV10", "starting_structure": "a guess, made by putting other elements into another crystal's structure, with its cell estimated from like compounds, by learned potentials and a fit to DFT's volumes"}, "ground_state": {"method": "r²SCAN+rVV10", "program": "dft", "energy_above_hull_meV_per_atom": 0, "magnetic_order": "none"}, "notes_on_the_results": {"notes": ["By Löwdin's projections, Cl's p orbital along the axis of Vzz holds 1.80 electrons, and the two across it 1.83 each on average. These counts move charge from anions to cations, so they compare only between sites with like neighbours, and to about 0.03 electron. In our tests an imbalance of under 0.2 electron followed the gradient poorly."]}, "run_times": {"this_property": ["r²SCAN+rVV10 single point with electric field gradients (4 atoms, 392 k-points): 25 s on 4 vCPUs (Intel Xeon).", "r²SCAN+rVV10 single point (4 atoms, 392 k-points): 26 s on 4 vCPUs (Intel Xeon).", "Together these used 3.4 vCPU-minutes."]}}